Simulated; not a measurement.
{"formula": "Li8Mn4O11", "space_group": "P1", "property": "electric field gradients and quadrupole couplings", "method": {"name": "r²SCAN+U (U = 1.7 eV on Mn)", "program": "dft", "known_error": "In our tests on 74 crystals, none a known magnet or with a U, 83 quadrupole couplings lay typically 10% from the measured ones, but small ones can be far off, and in four salts with nearly degenerate d orbitals Fe's Mössbauer splittings were mostly 1.6 to 3 times too large."}, "notes": ["The gradients are for atoms at rest. Vzz is the tensor's principal value of largest size. A coupling is the size of eQVzz/h, for the isotope's tabulated quadrupole moment Q (Stone, IAEA, INDC(NDS)-0833, 2021). A site's number counts its element's sites in the structure's order.", "The gradients are those of the magnetic state, whose order, uneven filling of the orbitals or slight distortion can give a site a gradient or an asymmetry that the structure's symmetry forbids. Where it makes a site's atoms differ, the largest is given. An NQR line leaves out the hyperfine field of that order, which would split it.", "The remaining notes are on the crystal's structure and ground state.", "In our tests on oxides, the gap in r²SCAN with a U missed measured ones by 0.5 eV on average, and was about as often too wide as too narrow.", "r²SCAN+U can choose the wrong magnetic order, or give one to a crystal that really has none."], "caution": "Some of these results are doubtful; see the notes after them.", "values": {"sites": {"Li1": {"Vzz_1e21_V_per_m2": 0.161, "asymmetry": 0.89, "isotope": "7Li", "quadrupole_coupling_size_MHz": 0.156, "highest_NQR_line_MHz": 0.087}, "Li2": {"Vzz_1e21_V_per_m2": -0.134, "asymmetry": 0.18, "isotope": "7Li", "quadrupole_coupling_size_MHz": 0.13, "highest_NQR_line_MHz": 0.065}, "Li3": {"Vzz_1e21_V_per_m2": 0.109, "asymmetry": 0.37, "isotope": "7Li", "quadrupole_coupling_size_MHz": 0.105, "highest_NQR_line_MHz": 0.054}, "Li4": {"Vzz_1e21_V_per_m2": 0.066, "asymmetry": 0.88, "isotope": "7Li", "quadrupole_coupling_size_MHz": 0.064, "highest_NQR_line_MHz": 0.036}, "Li5": {"Vzz_1e21_V_per_m2": 0.032, "asymmetry": 0.71, "isotope": "7Li", "quadrupole_coupling_size_MHz": 0.031, "highest_NQR_line_MHz": 0.017}, "Li6": {"Vzz_1e21_V_per_m2": -0.161, "asymmetry": 0.33, "isotope": "7Li", "quadrupole_coupling_size_MHz": 0.156, "highest_NQR_line_MHz": 0.079}, "Li7": {"Vzz_1e21_V_per_m2": 0.067, "asymmetry": 0.62, "isotope": "7Li", "quadrupole_coupling_size_MHz": 0.065, "highest_NQR_line_MHz": 0.034}, "Li8": {"Vzz_1e21_V_per_m2": -0.159, "asymmetry": 0.58, "isotope": "7Li", "quadrupole_coupling_size_MHz": 0.154, "highest_NQR_line_MHz": 0.081}, "Mn1": {"Vzz_1e21_V_per_m2": 1.24, "asymmetry": 0.32, "Vzz_axis": "at 42° to its shortest bond (to O)", "isotope": "55Mn", "quadrupole_coupling_size_MHz": 9.92, "highest_NQR_line_MHz": 2.92}, "Mn2": {"Vzz_1e21_V_per_m2": -0.93, "asymmetry": 0.78, "Vzz_axis": "towards a neighbouring O", "isotope": "55Mn", "quadrupole_coupling_size_MHz": 7.39, "highest_NQR_line_MHz": 2.02}, "Mn3": {"Vzz_1e21_V_per_m2": -1.51, "asymmetry": 0.51, "Vzz_axis": "at 25° to its shortest bond (to O)", "isotope": "55Mn", "quadrupole_coupling_size_MHz": 12.1, "highest_NQR_line_MHz": 3.47}, "Mn4": {"Vzz_1e21_V_per_m2": 0.75, "asymmetry": 0.67, "Vzz_axis": "at 74° to its shortest bond (to O)", "isotope": "55Mn", "quadrupole_coupling_size_MHz": 5.97, "highest_NQR_line_MHz": 1.67}, "O1": {"Vzz_1e21_V_per_m2": -6.35, "asymmetry": 0.38, "isotope": "17O", "quadrupole_coupling_size_MHz": 3.93, "highest_NQR_line_MHz": 1.15}, "O2": {"Vzz_1e21_V_per_m2": -6.85, "asymmetry": 0.63, "isotope": "17O", "quadrupole_coupling_size_MHz": 4.24, "highest_NQR_line_MHz": 1.19}, "O3": {"Vzz_1e21_V_per_m2": 4.18, "asymmetry": 0.58, "isotope": "17O", "quadrupole_coupling_size_MHz": 2.59, "highest_NQR_line_MHz": 0.735}, "O4": {"Vzz_1e21_V_per_m2": 6.33, "asymmetry": 0.48, "isotope": "17O", "quadrupole_coupling_size_MHz": 3.92, "highest_NQR_line_MHz": 1.13}, "O5": {"Vzz_1e21_V_per_m2": -7.73, "asymmetry": 0.33, "isotope": "17O", "quadrupole_coupling_size_MHz": 4.79, "highest_NQR_line_MHz": 1.41}, "O6": {"Vzz_1e21_V_per_m2": -7.15, "asymmetry": 0.39, "isotope": "17O", "quadrupole_coupling_size_MHz": 4.43, "highest_NQR_line_MHz": 1.29}, "O7": {"Vzz_1e21_V_per_m2": -5.27, "asymmetry": 0.55, "isotope": "17O", "quadrupole_coupling_size_MHz": 3.26, "highest_NQR_line_MHz": 0.93}, "O8": {"Vzz_1e21_V_per_m2": -4.97, "asymmetry": 0.7, "isotope": "17O", "quadrupole_coupling_size_MHz": 3.07, "highest_NQR_line_MHz": 0.854}, "O9": {"Vzz_1e21_V_per_m2": -5.22, "asymmetry": 0.55, "isotope": "17O", "quadrupole_coupling_size_MHz": 3.23, "highest_NQR_line_MHz": 0.92}, "O10": {"Vzz_1e21_V_per_m2": -6.71, "asymmetry": 0.22, "isotope": "17O", "quadrupole_coupling_size_MHz": 4.15, "highest_NQR_line_MHz": 1.23}, "O11": {"Vzz_1e21_V_per_m2": -6.78, "asymmetry": 0.41, "isotope": "17O", "quadrupole_coupling_size_MHz": 4.2, "highest_NQR_line_MHz": 1.22}}}, "structure": {"cell": {"a": 4.948, "b": 5.027, "c": 8.575, "alpha": 73.48, "beta": 84.38, "gamma": 80.36}, "sites": [["Li", "1a", 0, 0, 0], ["Li", "1a", 0.0043, 0.7239, 0.3165], ["Li", "1a", 0.2631, 0.4739, 0.08], ["Li", "1a", 0.4922, 0.8927, 0.143], ["Li", "1a", 0.5028, 0.5492, 0.4845], ["Li", "1a", 0.5487, 0.1967, 0.8071], ["Li", "1a", 0.7574, 0.971, 0.5628], ["Li", "1a", 0.9869, 0.4112, 0.6165], ["Mn", "1a", 0.2561, 0.8168, 0.7297], ["Mn", "1a", 0.2609, 0.1393, 0.3986], ["Mn", "1a", 0.7445, 0.6309, 0.8997], ["Mn", "1a", 0.7597, 0.2988, 0.2299], ["O", "1a", 0.118, 0.101, 0.2027], ["O", "1a", 0.1495, 0.788, 0.5249], ["O", "1a", 0.3649, 0.8496, 0.9271], ["O", "1a", 0.3616, 0.1874, 0.5923], ["O", "1a", 0.4021, 0.4759, 0.2782], ["O", "1a", 0.6174, 0.9637, 0.3478], ["O", "1a", 0.6158, 0.5869, 0.7071], ["O", "1a", 0.6552, 0.2716, 0.0266], ["O", "1a", 0.8685, 0.6427, 0.1016], ["O", "1a", 0.8909, 0.9637, 0.7819], ["O", "1a", 0.8995, 0.3398, 0.4203]], "relaxed_in": "r²SCAN+U (U = 1.7 eV on Mn)", "starting_structure": "a calculated one from the Open Quantum Materials Database"}, "ground_state": {"method": "r²SCAN+U", "program": "dft", "energy_above_hull_meV_per_atom": 13, "magnetic_order": "antiferromagnetic"}, "notes_on_the_results": {"notes": ["By Löwdin's projections, Mn1's d orbitals hold 5.12 electrons, and dxy + dx²−y² − (dxz + dyz)/2 − dz² is −0.01, with z along the axis of Vzz; Mn2's d orbitals hold 5.00 electrons, and dxy + dx²−y² − (dxz + dyz)/2 − dz² is −0.02, with z along the axis of Vzz; Mn3's d orbitals hold 5.13 electrons, and dxy + dx²−y² − (dxz + dyz)/2 − dz² is +0.12, with z along the axis of Vzz. These counts move charge from anions to cations, so they compare only between sites with like neighbours, and to about 0.03 electron. A positive imbalance makes Vzz more positive, but uneven p orbitals, which aren't counted, often outweigh it.", "Where the asymmetry is near 1, Vzz's sign and axis say little.", "The remaining notes are on the crystal's structure and ground state.", "The electrons with a U may settle in several states, and this is the lowest that a search found in this cell."]}, "run_times": {"this_property": ["r²SCAN+U single point with electric field gradients (46 atoms, 112 k-points, spin-polarised): 8.0 min on 16 vCPUs (Intel Xeon).", "r²SCAN+U single point (46 atoms, 112 k-points, spin-polarised): 5.0 min on 16 vCPUs (Intel Xeon).", "Together these used 3.5 vCPU-hours."]}}